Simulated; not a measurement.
{"formula": "Zn2SnSiN4", "space_group": "Pmn2_1", "property": "point defect", "of": {"defect": "O on N's site", "site": ["N", "2a", 0, 0.6765, 0.3331]}, "method": {"name": "HSE06 supercell at one k-point, with the atoms held where r²SCAN left them after a search in PBEsol, and corrected for its size", "program": "VASP 6.6.1, with our DFT code for the band gap and the permittivities, and pydefect 0.10.1 for the correction"}, "notes": ["Only the nearest neighbours are listed, so longer bonds may be left out.", "The remaining notes are on the crystal's structure and ground state.", "The gap in r²SCAN is typically 20 to 30% too narrow, by our tests."], "caution": "Some of these results are doubtful; see the notes after them.", "structure": {"cell": {"a": 6.348, "b": 5.623, "c": 5.256}, "sites": [["Zn", "4b", 0.2486, 0.1654, 0], ["Sn", "2a", 0, 0.347, 0.5001], ["Si", "2a", 0, 0.6733, 0.0013], ["N", "2a", 0, 0.3771, 0.8934], ["N", "2a", 0, 0.6765, 0.3331], ["N", "4b", 0.2246, 0.8224, 0.8881]], "relaxed_in": "r²SCAN", "starting_structure": "a calculated one from the Alexandria database"}, "values": {"host_band_gap_eV": 2.55, "stable_charges": [1, 0], "transition_levels": [{"charges": "+1/0", "above_valence_band_eV": 2.52, "below_conduction_band_eV": 0.03, "kind": "shallow donor"}]}, "ground_state": {"method": "r²SCAN", "program": "our DFT code", "energy_above_hull_meV_per_atom": 21, "magnetic_order": "none"}, "notes_on_the_results": {"notes": ["Charges from +1 to −1 were calculated, in a supercell of 64 atoms whose images lie 10.0 Å apart. There, at one mean-value k-point, away from Γ, VASP relaxed 13 defect structures with PBEsol, and then, with r²SCAN, the best at each charge that the defect held. A relaxation stops, often at its first step in the second functional, once it is predicted to gain under 4 meV more in the first or 8 meV in the second, and that gain is counted. One that runs out of steps may have up to 50 meV left. The size correction (after Kumagai and Oba) uses a static permittivity of 9.6 to 11.1 by axis. Of three sites it is on the one that is lowest at a charge of +1, by 0.06 and 0.21 eV in PBEsol. Its other charges were started only there, and on another site its levels may differ.", "VASP then ran HSE06 on two of the defect's structures and on the perfect cell, with the atoms held. Those are the states that were stable in r²SCAN or might become so, and the hybrid hasn't tested any other charge. The valence-band top is the perfect cell's highest level, moved by r²SCAN's step from its k-point to the true top, and the gap of 2.6 eV is HSE06's by our DFT code. These values leave out spin–orbit coupling, which hardly changes the ground state's gap.", "As the Fermi level rises through the gap, the defect's charge goes from +1 to 0. (+1/0) is shallow: no deeper state of its electron was found, and a hydrogen-like model with a calculated band mass of 0.23 free-electron masses binds it by roughly 0.029 eV. No negative state was found to be stable in the gap.", "Counting from the valence-band top, the study from r²SCAN's energies, in the same gap, has (+1/0) shallow, about 0.029 eV from the conduction-band bottom by a hydrogen-like model.", "At a charge of +1, it has 1 Si at 1.73 Å, 1 Sn at 2.11 Å and 2 Zn at 2.19 Å, where N had 1 Si at 1.74 Å, 2 Zn at 2.03 Å and 1 Sn at 2.05 Å.", "A shallow level's depth isn't the hybrid's own, since the model takes its mass and permittivity from the study in r²SCAN. HSE06 often makes so wide a gap too narrow, by a few tenths of an eV or, in the widest, by over 2 eV, so levels may lie further from one edge or both than is given, and one just inside the true gap may be missed."], "on_the_method": {"known_error": "Twenty donors' levels were 0.13 eV from measured ones on average, but the eight deeper than 0.1 eV were 0.3 off and the worst 1.2."}}, "run_times": {"this_property": ["Our DFT code, r²SCAN single point (16 atoms, 48 k-points): 18 s on 4 vCPUs (Intel Xeon Platinum 8124M).", "Our DFT code, HSE06 single point (16 atoms, 54 k-points): 41 s on 16 vCPUs (AMD EPYC).", "Our DFT code, r²SCAN single point with band energies (16 atoms, 108 k-points, bands at 4 k-points): 18 s on 4 vCPUs (AMD EPYC).", "Our DFT code, r²SCAN DFPT Γ-point phonons, permittivity and Born charges with their ground state (16 atoms, 96 k-points, further k-points of its own for the field's response): 69 s on 16 vCPUs (AMD EPYC).", "pydefect, finite-size charge corrections, 16 runs: 2 to 3 s each on 4 vCPUs, summing to 33 s.", "Its runs, timed or not, include those on the perfect crystal, and the semilocal search for the defect's structures."]}}